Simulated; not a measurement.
{"formula": "Mg3Ga2Se6", "space_group": "R3", "property": "infrared spectrum", "method": {"name": "r²SCAN+rVV10, from the harmonic vibrations at Γ and the Born charges, with the response to a field in r²SCAN", "program": "dft", "known_error": "In our tests of r²SCAN on 200 measured infrared and Raman lines of 41 crystals, half of the frequencies were within 1.6% and nine in ten within 7%, soft ones worst, but no intensity was compared with a measurement."}, "notes": ["By symmetry, the optical modes are 10A + 10E, seen in both Raman and infrared spectra.", "Only a few kinds of bond are examined in naming a mode's motion, so it may also stretch others.", "The lines are at their harmonic, transverse frequencies. Stability away from Γ wasn't calculated. Intensities are areas, averaged over directions and for a mole of the formula as it's written. A relative one has the largest as 100. Brackets give the direction of the field that is absorbed. Only the main shares of the kinetic energy are given.", "The remaining notes are on the crystal's structure and ground state.", "The gap in r²SCAN+rVV10 is typically 20 to 30% too narrow, by our tests."], "structure": {"cell": {"a": 7.1, "c": 19.692}, "sites": [["Mg", "9b", 0.0051, 0.3132, 0], ["Ga", "3a", 0, 0, 0.1685], ["Ga", "3a", 0, 0, 0.5043], ["Se", "3a", 0, 0, 0.2913], ["Se", "3a", 0, 0, 0.628], ["Se", "3a", 0, 0, 0.9449], ["Se", "9b", 0.0167, 0.3346, 0.1316]], "relaxed_in": "r²SCAN+rVV10", "starting_structure": "a calculated one, made by putting other elements into a structure from the Materials Project or the Crystallography Open Database and relaxing it with the learned potential PET-OMat"}, "values": {"infrared_active_lines": 20, "strongest_line_cm-1": 229, "its_intensity_km_per_mol": 633, "total_intensity_km_per_mol": 2751, "highest_polar_longitudinal_frequency_cm-1": 356, "lines": [{"frequency_cm-1": 53, "symmetry": "E (⊥ c)", "relative_intensity": 0, "raman_active": true, "kinetic_energy": "Se 71%, Ga 15%"}, {"frequency_cm-1": 65, "symmetry": "A (∥ c)", "relative_intensity": 2, "raman_active": true, "kinetic_energy": "Se 81%"}, {"frequency_cm-1": 73, "symmetry": "E (⊥ c)", "relative_intensity": 2, "raman_active": true, "kinetic_energy": "Se 77%, Mg 19%"}, {"frequency_cm-1": 79, "symmetry": "A (∥ c)", "relative_intensity": 0, "raman_active": true, "kinetic_energy": "Se 57%, Ga 38%"}, {"frequency_cm-1": 101, "symmetry": "E (⊥ c)", "relative_intensity": 4, "raman_active": true, "kinetic_energy": "Se 61%, Ga 33%"}, {"frequency_cm-1": 111, "symmetry": "A (∥ c)", "relative_intensity": 0, "raman_active": true, "kinetic_energy": "Se 93%"}, {"frequency_cm-1": 115, "symmetry": "E (⊥ c)", "relative_intensity": 2, "raman_active": true, "kinetic_energy": "Se 72%, Mg 20%"}, {"frequency_cm-1": 171, "symmetry": "E (⊥ c)", "relative_intensity": 0, "raman_active": true, "kinetic_energy": "Se 92%"}, {"frequency_cm-1": 184, "symmetry": "A (∥ c)", "relative_intensity": 0, "raman_active": true, "kinetic_energy": "Se 93%"}, {"frequency_cm-1": 198, "symmetry": "A (∥ c)", "relative_intensity": 1, "raman_active": true, "kinetic_energy": "Se 96%", "motion": "stretches Ga–Se"}, {"frequency_cm-1": 228, "symmetry": "A (∥ c)", "relative_intensity": 10, "raman_active": true, "kinetic_energy": "Se 49%, Ga 46%", "motion": "stretches Ga–Se"}, {"frequency_cm-1": 229, "symmetry": "E (⊥ c)", "relative_intensity": 100, "raman_active": true, "kinetic_energy": "Ga 51%, Se 49%", "motion": "stretches Ga–Se"}, {"frequency_cm-1": 235, "symmetry": "E (⊥ c)", "relative_intensity": 2, "raman_active": true, "kinetic_energy": "Ga 58%, Se 42%", "motion": "stretches Ga–Se"}, {"frequency_cm-1": 236, "symmetry": "A (∥ c)", "relative_intensity": 74, "raman_active": true, "kinetic_energy": "Ga 53%, Se 42%", "motion": "stretches Ga–Se"}, {"frequency_cm-1": 260, "symmetry": "E (⊥ c)", "relative_intensity": 59, "raman_active": true, "kinetic_energy": "Mg 75%, Se 22%", "motion": "stretches Mg–Se"}, {"frequency_cm-1": 268, "symmetry": "A (∥ c)", "relative_intensity": 16, "raman_active": true, "kinetic_energy": "Mg 84%", "motion": "stretches Mg–Se"}, {"frequency_cm-1": 276, "symmetry": "E (⊥ c)", "relative_intensity": 51, "raman_active": true, "kinetic_energy": "Mg 75%, Se 24%", "motion": "stretches Mg–Se"}, {"frequency_cm-1": 279, "symmetry": "A (∥ c)", "relative_intensity": 40, "raman_active": true, "kinetic_energy": "Mg 89%", "motion": "stretches Mg–Se"}, {"frequency_cm-1": 336, "symmetry": "E (⊥ c)", "relative_intensity": 60, "raman_active": true, "kinetic_energy": "Mg 79%, Se 21%", "motion": "stretches Mg–Se"}, {"frequency_cm-1": 348, "symmetry": "A (∥ c)", "relative_intensity": 13, "raman_active": true, "kinetic_energy": "Mg 90%", "motion": "stretches Mg–Se"}]}, "ground_state": {"method": "r²SCAN+rVV10", "program": "dft", "energy_above_hull_meV_per_atom": 55, "magnetic_order": "none"}, "notes_on_the_results": {"notes": ["The Born charges, as means over directions and each element's atoms, are 1.91 for Mg, 2.61 for Ga and −1.83 for Se. A line's dipole needn't follow from the mean Born charges, since their principal values run from −2.55 to −0.99 for Se."]}, "run_times": {"this_property": ["r²SCAN+rVV10 finite-difference Γ-point phonons with their ground state (11 atoms, 4×4×4 k-mesh): 58 s on 16 vCPUs (AMD EPYC).", "r²SCAN DFPT permittivity and Born charges with their ground state (11 atoms, 4×4×4 k-mesh, further k-points of its own for the field's response): 25 s on 16 vCPUs (AMD EPYC).", "Together these used 22 vCPU-minutes."]}}